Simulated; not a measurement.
{"formula": "AgCN4H4", "space_group": "P-1", "property": "dielectric response", "method": {"name": "r²SCAN perturbation theory for the field, and r²SCAN+rVV10 finite displacements for the vibrations, at 0 K", "program": "dft", "known_error": "In our tests against measurements, in r²SCAN, electronic permittivities under 5, in transition metals' compounds, were typically 10% off (4 crystals), and static ones under 20 were 4% off (85, mostly measured at room temperature), but no tested crystal was molecular or hydrogen-bonded."}, "notes": ["Harmonic stretches of bonds to H lie several per cent above the real ones.", "Any group that turns in the real crystal, and would add to the static permittivity, is held here in one orientation.", "The indices and the reflectance, at normal incidence, hold well below the gap and above the vibrations, and the polarisability is by Clausius and Mossotti's relation. A single permittivity is a mean over directions, and the single index and the reflectance follow from the mean electronic permittivity. The principal indices are listed lowest first, and the birefringence is their spread.", "Tensors have x along a and y in the plane of a and b, and a Born tensor is that of the atom at its site's listed position, with a row for each direction of the field. An element's sites are numbered in the structure's order.", "The listed frequencies are harmonic, at Γ and transverse, with each degenerate set given once. Stability away from Γ wasn't calculated.", "The remaining notes are on the crystal's structure and ground state.", "r²SCAN makes azides too stable beside N₂. So an azide can seem stable though the real one would release energy by giving off N₂.", "The gap in r²SCAN+rVV10 is typically 20 to 30% too narrow, by our tests."], "caution": "The crystal's structure or ground state is in some doubt; see the notes after the results.", "values": {"static_permittivity": 6.86, "electronic_permittivity": 3.56, "ionic_permittivity": 3.3, "refractive_index": 1.89, "principal_refractive_indices": [1.715, 1.732, 2.177], "birefringence": 0.462, "reflectance_below_the_gap": 0.094, "electronic_polarisability_Å3_per_formula_unit": 10.3, "static_permittivity_tensor": [[8.75, -1.07, -1.91], [-1.07, 4.52, 0.29], [-1.91, 0.29, 7.3]], "electronic_permittivity_tensor": [[4.47, -0.07, -0.62], [-0.07, 2.95, 0.04], [-0.62, 0.04, 3.26]], "born_charges_e": [{"site": "Ag", "mean": 1.2, "tensor": [[1.45, -0.08, -0.07], [0.04, 1.08, 0.02], [-0.16, 0.01, 1.09]]}, {"site": "C", "mean": 0.32, "tensor": [[0.29, 0.08, -0.34], [0.18, 0.23, -0.13], [-0.2, 0.07, 0.44]]}, {"site": "N1", "mean": -0.82, "tensor": [[-0.93, 0.1, 0.19], [0.01, -0.79, 0.08], [0.24, 0.07, -0.75]]}, {"site": "N2", "mean": -1.46, "tensor": [[-2.75, 0.26, 1.2], [0.32, -0.55, -0.22], [0.78, -0.15, -1.09]]}, {"site": "N3", "mean": -1.35, "tensor": [[-2.73, 0.31, 1.03], [0.15, -0.43, 0], [1.07, -0.1, -0.88]]}, {"site": "N4", "mean": 1.41, "tensor": [[3.84, -0.39, -2.23], [-0.31, -0.19, 0.17], [-1.78, 0.13, 0.57]]}, {"site": "H1", "mean": 0.43, "tensor": [[0.62, -0.15, 0], [-0.24, 0.46, 0.03], [-0.03, 0.06, 0.23]]}, {"site": "H2", "mean": 0.28, "tensor": [[0.22, 0.03, 0.13], [0, 0.31, -0.03], [0.02, -0.14, 0.32]]}, {"site": "H3", "mean": 0.05, "tensor": [[0.01, -0.05, -0.05], [-0.01, 0.1, 0], [-0.04, -0.04, 0.05]]}, {"site": "H4", "mean": -0.07, "tensor": [[-0.01, -0.11, 0.13], [-0.14, -0.23, 0.08], [0.11, 0.09, 0.02]]}], "infrared_active_frequencies_cm-1": [68, 84, 107, 139, 175, 195, 227, 278, 301, 400, 555, 618, 632, 820, 1033, 1071, 1158, 1282, 1347, 1393, 1503, 1636, 2088, 2995, 3063, 3381, 3467], "permittivity_that_each_adds": [0.66, 0.82, 0.9, 0.37, 0.08, 0.1, 0.03, 0.06, 0.01, 0.01, 0.04, 0.0, 0.0, 0.0, 0.03, 0.01, 0.01, 0.0, 0.0, 0.0, 0.0, 0.01, 0.12, 0.0, 0.0, 0.01, 0.0], "other_optical_frequencies_cm-1": [43, 67, 85, 106, 116, 132, 158, 194, 246, 264, 361, 483, 597, 617, 635, 948, 1004, 1081, 1191, 1287, 1317, 1348, 1438, 1485, 1667, 2076, 2984, 3040, 3382, 3465], "highest_polar_longitudinal_frequency_cm-1": 3472}, "structure": {"cell": {"a": 5.626, "b": 5.937, "c": 6.31, "alpha": 67.57, "beta": 73.72, "gamma": 86.89}, "sites": [["Ag", "2i", 0.0712, 0.0669, 0.2413], ["C", "2i", 0.3853, 0.5728, -0.0003], ["N", "2i", 0.1774, 0.4392, 0.2069], ["N", "2i", 0.2057, 0.1759, 0.7732], ["N", "2i", 0.3639, 0.788, 0.4105], ["N", "2i", 0.4222, 0.1913, 0.679], ["H", "2i", 0.0248, 0.5406, 0.2036], ["H", "2i", 0.2163, 0.4263, 0.3593], ["H", "2i", 0.3322, 0.6063, 0.8366], ["H", "2i", 0.4268, 0.7516, -0.0008]], "relaxed_in": "r²SCAN+rVV10", "starting_structure": "a measured one from the Crystallography Open Database"}, "ground_state": {"method": "r²SCAN+rVV10", "program": "dft", "energy_above_hull_meV_per_atom": 302, "magnetic_order": "none"}, "notes_on_the_results": {"notes": ["Of the 3.30 that the ions add to the mean permittivity, 0.90 comes from the vibration at 107 cm⁻¹ (kinetic energy 83% N), 0.82 from that at 84 cm⁻¹ (41% N, 38% Ag and 16% C) and 0.66 from that at 68 cm⁻¹ (46% N, 38% Ag and 12% C). The polar vibrations' mean frequency, weighted by what each adds and taken over inverse squares, is 95 cm⁻¹.", "The lowest optical vibration's kinetic energy is 95% Ag, and the highest one's 93% H.", "The structure's symmetry forbids piezoelectricity.", "The remaining notes are on the crystal's structure and ground state.", "Its volume ends 10% smaller than in the measured structure from which it began."]}, "run_times": {"this_property": ["r²SCAN+rVV10 finite-difference Γ-point phonons with their ground state (20 atoms, 48 k-points): 1.9 min on 16 vCPUs (AMD EPYC).", "r²SCAN DFPT permittivity and Born charges with their ground state (20 atoms, 48 k-points, further k-points of its own for the field's response): 13 s on 16 vCPUs (AMD EPYC).", "Together these used 33 vCPU-minutes."]}}